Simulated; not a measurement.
{"subject": "Segregation of Ta in place of Ti to the (113) twin boundary of TiSi2 (C54)", "series": ["Guests in place of Ti at the (113) twin boundary of TiSi2 (C54), in which the guest changes", "Ta in place of Ti at the grain boundaries of TiSi2 (C54), in which the boundary changes"], "method": "Plane-wave PAW r²SCAN, at a cutoff of 360 eV, with no spin–orbit coupling, zero-point energy or entropy. The periodic cell has 144 sites and one guest for every 0.72 nm² of the boundary, 8.3 Å from its images. Its size is fixed, and its second boundary, whose atoms are held, is 14.3 Å away. The learned potential PET-MAD proposed forms at the boundary from 43 starts. r²SCAN relaxed 6 of those forms, mostly the likeliest to be lowest. The perfect crystal, in a cell of 96 sites, was searched likewise. Throughout, the perfect crystal included, the guest replaces one Ti atom. It may prefer another sort of site, which isn't compared here. A guest beside a vacancy wasn't tried, and a large one may lie lower there. Relaxations ran to 0.015 eV/Å, looser than the program's default, on 5 k-points with a Gaussian smearing of 0.25 eV. Each energy is a single point on 28 k-points, at a smearing of 0.15 eV, with a search for lower electronic states, extrapolated to no smearing. In those the program solves a few k-points and interpolates to the rest, which isn't its default, and the search's trials take a coarser mesh. The other cells' meshes are about as dense. The other methods are such single points on r²SCAN's lowest structures, scaled to their own volume of TiSi2: PBEsol (330 eV, lengths × 0.996) and RPBE (330 eV, lengths × 1.0114). Neighbours are an element's atoms up to 1.25 times as far as its nearest. A segregation energy is a form's energy less that of the guest's lowest form in the perfect crystal, so a negative one means that the boundary binds it. Whether the guest would dissolve or precipitate isn't tested.", "known_errors": "In our tests on 6 cases in conducting compounds, twice the area moved the lowest segregation energy by 0.03 eV on average (3% of the mean size, and at most 0.05 eV), and the change in the work of separation by 0.02 eV on average (2% of the mean size, and at most 0.03 eV). Harder searches on other potentials found a form over 0.05 eV lower, in the bulk or at the boundary, in 1 of 20 random cases, and on the faces in 1 of 20. The wider cells were of NiAl, RuAl and TiN, the searches were in those, ZrN and TaN, and neither had a silicide or an antisite.", "lab_check": "Too few measurements could be compared to pass or fail our segregation energies in conducting compounds. Against the only one, a loosely measured free energy in NiAl, r²SCAN bound the guest too strongly, by 438% of the measured size.", "clean_boundary": {"method": "r²SCAN", "crystal": "C54", "disorientation_deg": 68.98, "energy_J_m2": 1.369, "excess_volume_A": 0.21, "work_of_separation_J_m2": 2.84, "roomiest_hole_radius_A": 2.13, "roomiest_hole_radius_in_the_bulk_A": 1.74, "repeat_in_coincidence_cells": 1, "found_by": "A search of 7,218 trials on interatomic potentials, ranked by the learned PET-MAD, varied the grains' slide, the boundary's number of atoms and its repeat, at the crystal's composition. r²SCAN relaxed the lowest candidates, and this is the lowest of those that ended soundly, or the simplest that ties with it. Another form lies within 3% of its energy."}, "in_the_perfect_crystal": [{"form": "in place of Ti", "r²SCAN": {"site_without_the_guest": {"neighbours": "10 Si at a mean 2.67 Å and 4 Ti at a mean 3.19 Å", "Voronoi_volume_A3": 14.0}, "guest_to_neighbours_A": {"Si": [2.58, 2.58, 2.58, 2.58, 2.75, 2.76, 2.76, 2.76, 2.79, 2.8], "Ti": [3.18, 3.18, 3.19, 3.19]}, "guest_Voronoi_volume_A3": 14.4, "largest_move_of_the_host_A": 0.04, "guest_Bader_charge_e": 0.88}}], "at_the_boundary": [{"form": "in place of Ti, 3.5 Å from the plane", "such_places_per_nm2": 2.79, "r²SCAN": {"site_without_the_guest": {"neighbours": "10 Si at a mean 2.67 Å and 4 Ti at a mean 3.21 Å", "Voronoi_volume_A3": 14.0}, "guest_to_neighbours_A": {"Si": [2.5, 2.56, 2.57, 2.59, 2.74, 2.74, 2.79, 2.81, 2.81, 2.82], "Ti": [3.15, 3.17, 3.25, 3.28]}, "guest_Voronoi_volume_A3": 14.4, "largest_move_of_the_host_A": 0.06, "guest_Bader_charge_e": 0.86, "segregation_energy_eV": 0.13}}, {"form": "in place of Ti, 2.9 Å from the plane (the tightest site)", "such_places_per_nm2": 2.79, "r²SCAN": {"site_without_the_guest": {"neighbours": "10 Si at a mean 2.65 Å and 4 Ti at a mean 3.19 Å", "Voronoi_volume_A3": 13.8}, "guest_to_neighbours_A": {"Si": [2.5, 2.6, 2.61, 2.62, 2.7, 2.71, 2.74, 2.76, 2.79, 2.81], "Ti": [3.14, 3.15, 3.21, 3.25]}, "guest_Voronoi_volume_A3": 14.2, "largest_move_of_the_host_A": 0.1, "guest_Bader_charge_e": 0.88, "segregation_energy_eV": 0.17}}, {"form": "in place of Ti, 0.5 Å from the plane", "such_places_per_nm2": 2.79, "r²SCAN": {"site_without_the_guest": {"neighbours": "10 Si at a mean 2.72 Å and 4 Ti at a mean 3.29 Å", "Voronoi_volume_A3": 15.3}, "guest_to_neighbours_A": {"Si": [2.59, 2.59, 2.65, 2.66, 2.68, 2.71, 2.76, 2.81, 2.91, 2.97], "Ti": [3.23, 3.28, 3.29, 3.34]}, "guest_Voronoi_volume_A3": 15.4, "largest_move_of_the_host_A": 0.04, "guest_Bader_charge_e": 0.94, "segregation_energy_eV": 0.19}}, {"form": "in place of Ti, 1.2 Å from the plane", "such_places_per_nm2": 2.79, "r²SCAN": {"site_without_the_guest": {"neighbours": "8 Si at a mean 2.63 Å and 4 Ti at a mean 3.24 Å", "Voronoi_volume_A3": 15.1}, "guest_to_neighbours_A": {"Si": [2.54, 2.54, 2.55, 2.65, 2.65, 2.66, 2.71, 2.85, 3.11], "Ti": [3.14, 3.16, 3.28, 3.36]}, "guest_Voronoi_volume_A3": 15.3, "largest_move_of_the_host_A": 0.05, "guest_Bader_charge_e": 0.81, "segregation_energy_eV": 0.24}}, {"form": "in place of Ti, 1.3 Å from the plane (the roomiest site)", "such_places_per_nm2": 2.79, "r²SCAN": {"site_without_the_guest": {"neighbours": "8 Si at a mean 2.66 Å and 5 Ti at a mean 3.24 Å", "Voronoi_volume_A3": 15.9}, "guest_to_neighbours_A": {"Si": [2.55, 2.56, 2.57, 2.6, 2.64, 2.8, 2.83, 2.83], "Ti": [3.13, 3.23, 3.25, 3.3, 3.3]}, "guest_Voronoi_volume_A3": 16.0, "largest_move_of_the_host_A": 0.04, "guest_Bader_charge_e": 0.85, "segregation_energy_eV": 0.25}}, {"form": "in place of Ti, 2.0 Å from the plane", "such_places_per_nm2": 2.79, "r²SCAN": {"site_without_the_guest": {"neighbours": "10 Si at a mean 2.67 Å and 3 Ti at a mean 3.16 Å", "Voronoi_volume_A3": 14.3}, "guest_to_neighbours_A": {"Si": [2.51, 2.58, 2.62, 2.63, 2.65, 2.71, 2.71, 2.81, 2.83, 2.93], "Ti": [3.11, 3.11, 3.25]}, "guest_Voronoi_volume_A3": 14.7, "largest_move_of_the_host_A": 0.11, "guest_Bader_charge_e": 0.85, "segregation_energy_eV": 0.27}}], "lowest_form": {"segregation_energy_eV": {"r²SCAN": 0.13, "PBEsol": 0.12, "RPBE": 0.11}, "agreement": "The methods agree on the sign. In r²SCAN, PBEsol and RPBE the guest prefers the bulk. They span 0.02 eV, or 15% of the largest."}, "cohesion": {"method": "The cell is parted at a weak cut, though not the weakest, by 13 Å of vacuum, with a dipole correction, and relaxed. The change in the work of separation is the guest's energy on the faces less that in its lowest form at the boundary (Rice and Wang's measure), so a positive one strengthens it and a negative one embrittles it. This is ideal brittle parting, with no plasticity, and it matters only as far as the guest gathers there. r²SCAN relaxed 6 of the potential's forms on the faces.", "lab_check": "Too few measurements could be compared to pass or fail our changes to cohesion in conducting compounds. r²SCAN had the right sign for 0 of 2 guests that mechanical tests find to strengthen NiAl's boundaries, or for 2 of 2 with the guest left where the cut finds it. No other compound was checked.", "doubts": ["Some of these results are doubtful; see the notes after them."], "with_the_guest_in_its_lowest_form_on_or_just_under_either_face": {"form": "in place of Ti, 2.8 Å beneath the outermost plane of a face that ends in Si", "r²SCAN": {"site_without_the_guest": {"neighbours": "10 Si at a mean 2.76 Å and 4 Ti at a mean 3.19 Å", "Voronoi_volume_A3": 15.7}, "guest_to_neighbours_A": {"Si": [2.55, 2.57, 2.57, 2.67, 2.68, 2.72, 2.72, 2.73, 2.77, 2.79], "Ti": [3.14, 3.15, 3.23, 3.24]}, "guest_Voronoi_volume_A3": 14.2, "largest_move_of_the_host_A": 1.03, "guest_Bader_charge_e": 0.88, "change_in_work_function_eV": -0.02, "segregation_energy_eV": 0.08}, "change_in_work_of_separation_eV_per_guest": {"r²SCAN": -0.05, "PBEsol": -0.12, "RPBE": -0.08}, "at_this_coverage": {"r²SCAN": {"J_m2": -0.01, "percent_of_the_clean_work": -0.4}}, "agreement": "In PBEsol and RPBE it lowers the work of this parting, which may not be the easiest. In r²SCAN the value is within 0.05 eV of zero. They span 0.07 eV, or 58% of the largest."}, "with_the_guest_left_where_that_cut_finds_it": "That cut misses the guest, which stays 3.3 Å under a face.", "notes_on_the_results": {"doubts": ["So its faces are metastable, and the value of a guest that disturbs them is unsure by up to about 0.5 eV."]}}, "structure": {"about": "The lowest form at the boundary, relaxed in r²SCAN, in Å, from the guest outwards. The boundary is normal to z.", "cell": [[9.515, 0.0, 0.0], [3.6, 7.522, 0.0], [0.0, 0.0, 28.52]], "atoms": "Ta 0.00 0.00 0.00; Si 1.41 -0.75 1.93; Si -0.03 2.39 -0.90; Si 0.05 0.03 -2.57; Si -1.19 -1.81 1.43; Si -2.35 -1.19 -0.77; Si -0.04 -2.27 -1.54; Si 0.15 2.16 1.76; Si -2.39 1.20 0.86; Si 2.39 1.20 0.86; Si 2.44 -1.19 -0.78; Ti -2.36 1.19 -1.72; Ti 2.39 1.19 -1.71; Ti 1.19 -2.96 0.61; Ti -1.17 0.35 3.04; Si -3.42 -0.73 1.91; Si -2.32 3.46 -0.20; Si 2.34 -1.06 -3.30; Si -2.42 -1.07 -3.29; Si 2.44 3.46 -0.19; Si 3.61 -1.80 1.39; Si 1.13 -0.77 4.18; Si -1.14 2.95 -3.10; Si 1.18 1.85 -3.87; Si 1.20 -3.17 3.05; Ti -0.01 -2.22 -4.08; Ti -3.57 -2.96 0.62; Ti 3.60 0.34 3.04; Ti -2.36 3.39 2.34; Ti 4.75 0.01 -0.01; Ti 2.37 -3.42 -2.33; Ti 2.40 3.39 2.35; Ti -2.39 -3.42 -2.33; Ti -1.19 0.69 -4.67; Si -1.18 -1.87 4.53; Si -1.10 2.55 4.34; Ti 1.26 1.65 4.87; Si -4.72 0.05 -2.54; Si 4.75 2.36 -0.91; Si -4.79 -2.26 -1.54; Si -3.61 -0.77 4.17; Si -3.59 1.85 -3.86; Si 3.62 2.94 -3.10; Si 1.21 -0.46 -5.45; Si 4.89 2.16 1.76; Si -3.56 -3.17 3.05; Si -1.11 0.39 5.68; Ti 3.57 0.69 -4.67; Si 3.58 -1.86 4.54; Ti -3.50 1.65 4.87; Si 3.66 2.54 4.35; Si -2.37 -3.36 -4.87; Si 2.39 -3.36 -4.87; Ti 1.31 -3.02 5.51; Si -1.19 3.05 -5.59; Si -3.55 -0.46 -5.45; Si -1.24 -1.55 -6.22; Ti -4.77 -2.21 -4.08; Si 1.21 -0.67 6.57; Si 3.65 0.39 5.68; Ti 1.17 1.89 -6.41; Ti -3.45 -3.02 5.51; Si 3.57 3.05 -5.59; Si 3.52 -1.55 -6.22; Si -1.19 0.81 -7.21; Si 0.07 2.19 7.06; Si -3.56 -0.66 6.57; Si -2.28 3.36 6.31; Ti -1.14 -1.79 7.22; Si 2.47 3.36 6.31; Ti -3.59 1.89 -6.41; Ti 1.18 -2.74 -7.05; Si 1.16 -0.37 -7.96; Si 3.57 0.81 -7.21; Ti -2.29 1.10 7.85; Ti 3.61 -1.79 7.22; Ti 2.47 1.10 7.86; Ti -3.58 -2.74 -7.05; Si 1.27 -2.98 8.04; Si 0.07 -0.06 8.68; Si -3.60 -0.37 -7.95; Si 4.83 2.19 7.06; Si -2.33 3.66 -7.70; Si 2.43 3.66 -7.70; Si -0.01 2.60 -8.58; Ti -1.27 -1.51 -8.76; Si -3.49 -2.98 8.05; Ti 3.49 -1.51 -8.76; Si -2.34 3.45 8.82; Si -2.36 -1.17 9.39; Si 2.40 -1.17 9.39; Si 2.42 3.45 8.82; Ti 2.37 1.35 -9.39; Ti -2.38 1.35 -9.39; Si -4.69 -0.06 8.68; Ti 0.06 2.31 9.60; Si -0.03 0.45 -9.92; Si 4.74 2.60 -8.58; Si 1.21 -2.67 -9.73; Ti 0.05 -2.32 10.18; Si -3.55 -2.67 -9.73; Si -2.30 1.14 10.40; Si 2.46 1.14 10.40; Si -1.12 -3.76 -10.10; Ti 4.82 2.31 9.60; Si 4.73 0.45 -9.92; Si 0.01 0.04 11.17; Si -1.17 -1.36 -11.22; Ti -4.71 -2.32 10.18; Ti 0.04 2.65 -11.22; Si -2.31 -3.46 10.97; Si 2.45 -3.46 10.97; Si 3.58 -1.36 -11.22; Ti 1.24 -0.40 -11.92; Si -1.16 2.94 11.73; Si 4.77 0.04 11.17; Ti -2.34 -1.11 11.94; Ti 2.42 -1.11 11.94; Si -5.87 -3.76 -10.10; Ti -3.52 -0.40 -11.92; Ti 4.79 2.65 -11.22; Si -1.27 0.84 -12.51; Si 3.59 2.94 11.73; Ti 1.24 1.80 12.54; Si 0.07 -2.27 12.73; Si 3.49 0.84 -12.51; Si 2.28 3.72 -12.36; Si -2.48 3.72 -12.36; Ti -3.52 1.80 12.54; Si 1.19 -2.73 -12.86; Si -1.12 0.64 13.35; Si 1.25 1.79 -13.41; Si -3.56 -2.73 -12.86; Si -4.69 -2.27 12.73; Ti -1.16 -1.57 -13.65; Si 3.64 0.64 13.35; Si -3.50 1.79 -13.41; Si 2.37 -3.35 13.49; Si -2.39 -3.35 13.49; Si 1.19 -0.47 14.07; Ti 3.60 -1.57 -13.65; Si -3.57 -0.47 14.07; Ti -1.12 2.99 -14.26; Ti 3.64 2.99 -14.26"}, "run_times": ["relaxations with the learned potential PET-MAD, which propose the guest's sites, 3 runs (96 to 144 atoms): 50 to 324 s each on 16 vCPUs (AMD EPYC).", "r²SCAN relaxation, 20 runs (96 to 144 atoms): 70 to 742 s each on 8 vCPUs (AMD EPYC, AMD EPYC 9755, Intel Xeon).", "r²SCAN single point, with a search for lower electronic states, in the DFT code, 2 runs (96 atoms): 284 to 313 s each on 8 vCPUs (AMD EPYC).", "PBEsol stresses of the perfect crystal, for its lattice, in the DFT code (6 atoms): 76 s on 16 vCPUs (AMD EPYC).", "PBEsol single point, with a search for lower electronic states, in the DFT code, 2 runs (96 atoms): 175 to 220 s each on 8 vCPUs (AMD EPYC).", "RPBE stresses of the perfect crystal, for its lattice, in the DFT code (6 atoms): 59 s on 16 vCPUs (AMD EPYC).", "RPBE single point, with a search for lower electronic states, in the DFT code, 2 runs (96 atoms): 164 to 209 s each on 8 vCPUs (AMD EPYC, Intel Xeon).", "r²SCAN single point, with a search for lower electronic states, in the DFT code (144 atoms): 31 s on one H200.", "r²SCAN single point, with a search for lower electronic states, in the DFT code, 6 runs (144 atoms): 334 to 1,208 s each on 16 vCPUs (AMD EPYC, AMD EPYC 9755, Intel Xeon).", "PBEsol single point, with a search for lower electronic states, in the DFT code, 3 runs (144 atoms): 261 to 367 s each on 16 vCPUs (AMD EPYC, Intel Xeon).", "PBEsol single point, with a search for lower electronic states, in the DFT code (144 atoms): 20 s on one H200.", "RPBE single point, with a search for lower electronic states, in the DFT code, 3 runs (144 atoms): 208 to 388 s each on 16 vCPUs (AMD EPYC, Intel Xeon).", "RPBE single point, with a search for lower electronic states, in the DFT code, 2 runs (144 atoms): 18 to 22 s each on one H200.", "r²SCAN single point, with a search for lower electronic states, in the DFT code, 3 runs (144 atoms): 52 to 60 s each on one H100.", "PBEsol single point, with a search for lower electronic states, in the DFT code (144 atoms): 24 s on one H100."]}